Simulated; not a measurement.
{"material": "amorphous Al₂Be₂O₅ on 4H-SiC", "family": "amorphous insulators on GaN and silicon carbide", "design": {"channel": "4H-SiC", "host": "Al", "guest": "Be", "share": 0.5, "nitrogen": 0}, "what": "band alignment of amorphous Al₂Be₂O₅ on 4H-SiC(0001)", "method": "The line-up is the mean of 10 stacks in r²SCAN, and the insulator's edges are the median of 6 vibrating cells in dielectric-dependent PBE0. All were quenched with the learned potential PET-MAD. The channel's edges are HSE06's, with spin–orbit coupling. The code is our DFT code, but for the channel's lattice and spin–orbit shift and the permittivity, which are VASP's. The interfaces are abrupt, with no interlayer. A stack has a gap if r²SCAN gives it over 0.3 eV at its one k-point. The others are averaged in, and the barriers are unsound if they are the majority. The optical permittivity is from r²SCAN in VASP.", "check_against_measurements": {"summary": "Barriers for holes were compared with 18 photoemission values from three groups, mostly of simple oxides on GaN. A change of insulator within one group's values was 0.63 eV off, against 1.03 eV for predicting no change, but among the metal oxides alone it was hardly better than predicting no change. Barriers for electrons failed the same check (1.6 eV off, no better than no change), and oxynitrides, the interface's own dipole and the other properties are unchecked.", "properties": {"barrier for holes": {"bar": "missed, with an error in a change of 0.63 eV, where 0.5 was allowed and predicting no change gives 1.03", "least_change_taken_as_resolved": "0.65 eV"}}, "failed": {"barrier for electrons": "an error in a change of 1.63 eV, against a bar of 0.50 and 1.60 for predicting no change"}}, "known_limit": "Against 12 measured cases on GaN and SiC, ten of this method's conduction edges were within about 0.8 eV, as often high as low. MgO's was about 3 eV too low, and that of an oxide of Al and Ti 1.5 eV too high. So a change in the barrier for electrons between insulators was no better than predicting none.", "caveats": ["By our own rule, a cell is partly crystallised if its cations' strongest Bragg peak is over half a perfect crystal's. Glassy ones have 0.15 to 0.4 of it, and some lie between.", "The hybrid's gaps of these glasses can miss those of real films by about 2 eV either way. Silica's is 9.9 eV against a measured 8.9 (Afanas'ev and Stesmans, 2000), and MgO's barriers on GaN are 2.3 eV for holes and 0.1 for electrons, against a measured 1.2 and 2.8 (Supardan and colleagues, 2019)."], "against_photoemission": "This very pair wasn't compared. In the check's Al₂O₃ on 4H-SiC, the insulator's conduction edge over the channel's valence edge is 0.82 eV below one group's measured value, and the barrier for holes is 0.71 eV above one group's measured value. In the check's Al₂Hf₂O₇ on 4H-SiC, the insulator's conduction edge over the channel's valence edge is 0.24 eV below one group's measured value, and the barrier for holes is 1.01 eV above one group's measured value. This design may miss by another amount.", "percent_of_stacks_with_a_gap": 100.0, "channel_gap_ev": 3.137, "values": {"electron_barrier_ev": 1.451, "hole_barrier_ev": 3.079, "insulator_gap_ev": 7.668, "density_g_cm3": 2.587, "optical_permittivity": 2.564}, "standard_errors_of_sampling": {"electron_barrier_ev": 0.108, "hole_barrier_ev": 0.133, "insulator_gap_ev": 0.061, "density_g_cm3": 0.013, "optical_permittivity": 0.006}, "partly_crystallised_but_counted_with_the_rest": {"stacks": "0 of 10", "cells_of_the_glass": "0 of 6"}, "definitions": "The barrier for holes is the channel's valence edge less the insulator's, and that for electrons is the insulator's conduction edge less the channel's. By our own rule, the glass's valence edge passes over one filled level for every 20 anions, which in oxides usually puts it 0.2 to 0.7 eV under the highest, and with nitrogen can put it further. Its conduction edge passes over up to as many empty levels that are spread over fewer than ten atoms.", "run_times": ["r²SCAN and HSE06 on the channel's crystal in our DFT code (8 atoms): 8 s on 16 vCPUs (Intel Xeon).", "melt, quench and vibrations of the glass with PET-MAD, 6 runs (135 atoms): 2,128 to 3,064 s each on 4 vCPUs (AMD EPYC).", "r²SCAN relaxation of the glass in our DFT code, 6 runs (135 atoms): 170 to 282 s each on 16 vCPUs (AMD EPYC, Intel Xeon).", "levels of the glass in our DFT code, once with HSE06 and twice with dielectric-dependent PBE0, 6 runs (135 atoms): 142 to 281 s each on 16 vCPUs (AMD EPYC, Intel Xeon).", "melt and quench of the insulator on the channel with PET-MAD, 10 runs (306 atoms): 1,136 to 3,053 s each on 16 vCPUs (AMD EPYC, Intel Xeon).", "r²SCAN relaxation of the stack in our DFT code, 10 runs (402 atoms): 158 to 465 s each on 16 vCPUs (Intel Xeon)."]}